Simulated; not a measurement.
{"formula": "Sr2Ge", "space_group": "Fm-3m", "property": "spin–orbit splittings at the band edges", "method": {"name": "r²SCAN with spin–orbit coupling", "program": "dft", "known_error": "In our tests on 11 semiconductors with no atom heavier than tellurium, r²SCAN's split-off energies were typically 5% under the measured ones (in Carrier and Wei, arXiv:cond-mat/0403409), while its gaps are usually too narrow, and its spin splittings have had only one test against measurement (Sakano et al., arXiv:1205.3005)."}, "notes": ["The bands, and so the gap, were made self-consistent with spin–orbit coupling, with no atom moved.", "The crystal has an inversion, which with time reversal keeps every level twofold, so no band's spins are split."], "values": {"r²SCAN_gap_without_the_coupling_eV": 0.56, "r²SCAN_gap_with_the_coupling_eV": 0.55, "valence_top_at": "X", "conduction_bottom_at": "X", "valence_spin_splitting_meV": 0, "valence_spin_splitting_coefficient_α_eV_Å": 0, "conduction_spin_splitting_meV": 0, "conduction_spin_splitting_coefficient_α_eV_Å": 0}, "structure": {"cell": {"a": 7.646}, "sites": [["Sr", "8c", 0.25, 0.25, 0.25], ["Ge", "4a", 0, 0, 0]], "relaxed_in": "r²SCAN", "starting_structure": "a calculated one from the Alexandria database"}, "ground_state": {"method": "r²SCAN", "program": "dft", "energy_above_hull_meV_per_atom": 7, "magnetic_order": "none"}, "notes_on_the_results": {"notes": ["Without the coupling, neither edge is a threefold level that lies clear of the other bands, so no split-off energy is given.", "The remaining notes are on the crystal's structure and ground state.", "The crystal lies 7 meV per atom above another structure of this formula, a measured one (COD 1520914) in space group Pnma.", "At its size, the gap in r²SCAN is typically 20 to 40% too narrow, by our tests, and can be under half the real one."]}, "run_times": {"this_property": ["r²SCAN+SOC single point with band energies (3 atoms, 5×5×5 k-mesh, with a search for the band edges over many further k-points): 8 s on 4 vCPUs (AMD EPYC)."]}}